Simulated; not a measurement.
{"material": "Pnma NiSi(111) on R-3 Pd₂₀Te₇(10-11)", "family": "joints between two conductors", "design": {"substrate": "Pd20Te7", "film": "NiSi", "fit": 1}, "method": "One abrupt interface between two stoichiometric slabs in vacuum, at 0 K, with the film strained to the substrate. Indices are on the axes of each space group's standard setting. Each crystal was relaxed beforehand in r²SCAN+rVV10 in VASP. The learned potential PET-MAD ranked its faces and endings, and with D3 chose the arrangement, and but for magnetic metals and some other magnets set the film's thinning and inner displacements and each slab's far face, which DFT holds as they are. r²SCAN+rVV10 in our DFT code (PAW, 480 eV, dipole correction) relaxed up to 6 Å on each side of the interface, and the same atoms of each slab alone, for up to three pairs of endings. The values are those of the pair with the highest work of separation less the cost of its two cuts, which is the potential's less what the bare slabs gain in DFT.", "check_against_measurements": {"summary": "The works were compared with published values for 30 pairs. The 6 pairs of solid elements, whose values rest on estimated surface energies, were 0.27 J/m² off (root mean square), but the 24 of a metal on a carbide, nitride or boride, mostly measured as liquid drops and then raised by 28% (the median by which the solid metals' calculated surface energies exceed their liquids' measured surface tensions), were 1.3 J/m² too high on average, and their differences hardly beat predicting none (1.15 against 1.26 J/m²). The work functions of 41 faces, nearly all of elements, were 0.31 eV off, and 0.11 eV too low on average. Works between other compounds, and the distance, are unchecked. About a fifth of the library was added after this comparison: most of its magnets, ordered alloys and semimetals, every crystal of over 24 atoms, and those with Pr, Nd or a noble gas.", "properties": {"work of separation": {"bar": "missed, with an error in a change of 1.18 J/m², against a bar of 0.45 and 1.44 for predicting no change", "least_change_taken_as_resolved": "1.45 J/m²"}, "contact potential": {"bar": "missed, with an error in a change of 0.41 eV, against a bar of 0.30 and 0.82 for predicting no change", "least_change_taken_as_resolved": "0.45 eV"}}}, "warnings": ["Only those faces of Pd₂₀Te₇ that have small cells were tried, so it may have one of lower energy.", "Nothing tests how far the two crystals would react in time, or whether this interface could be grown. Other faces, endings or oxygen contents can give very different values."], "caution": "Some of these results are doubtful; see the notes after them.", "substrate": {"formula": "Pd20Te7", "space_group": "R-3", "lattice_lengths_A": [11.879, 11.879, 11.262], "face": "(10-11)", "cells_in_the_ending": 1, "outer_planes_before_relaxing": "Pd₂, Pd₂Te at 0.6 Å, Pd at 0.8 Å, Pd at 1.2 Å", "on_the_relaxed_bare_face": "each element's outermost atom lies at a depth of 0.0 Å for Te and 0.3 Å for Pd", "bare_work_function_eV": 4.9}, "film": {"formula": "NiSi", "space_group": "Pnma", "lattice_lengths_A": [5.109, 3.329, 5.567], "face": "(111)", "cells_in_the_ending": 1, "outer_planes_before_relaxing": "NiSi, NiSi₂ at 0.4 Å, Si at 0.8 Å, Ni₂ at 1.6 Å", "on_the_relaxed_bare_face": "each element's outermost atom lies at a depth of 0.0 Å for Si and 0.2 Å for Ni", "note": "The lattice lengths are the unstrained crystal's, and the bare levels the strained film's.", "bare_work_function_eV": 4.78}, "fit": "3 cells of NiSi(111) on 2 of Pd₂₀Te₇(10-11), with [10-1] along [1-10-1], in 120.8 Å² and 228 atoms; the film is strained by +4.7% and +1.3% in the plane and −1.6% along its normal", "values": {"work_of_separation_J_per_m2": 3.18, "shortest_distance_across_A": 2.3, "contact_potential_eV": -0.11}, "standard_errors": {"work_of_separation_J_per_m2": 0.05, "contact_potential_eV": 0.04, "shortest_distance_across_A": 0.02}, "definitions": {"work_of_separation_J_per_m2": "The energy to part the interface into two relaxed slabs, with the film still strained.", "shortest_distance_across_A": "The shortest distance between an atom of the substrate and one of the film.", "contact_potential_eV": "The film's work function less the substrate's, on the bare faces that join.", "standard_errors": "Rough allowances for tied endings, a field in a slab, charge in r²SCAN's bands or a semimetal's gap on the k-mesh. They aren't statistical, and leave out the method's own error."}, "search": ["the learned potential PET-MAD, with D3's dispersion, relaxed 126 placings of 9 pairs of endings, and has a work of separation of 3.42 J/m² for this one", "Pd₂₀Te₇ ends, before relaxing and in one cell of its face, in Pd₂, Pd₂Te at 0.6 Å, Pd at 0.8 Å, Pd at 1.2 Å", "NiSi ends, before relaxing and in one cell of its face, in NiSi, NiSi₂ at 0.4 Å, Si at 0.8 Å, Ni₂ at 1.6 Å"], "other_endings": ["in the same DFT with NiSi ending in Ni, NiSi at 0.8 Å, NiSi₂ at 1.2 Å, Si at 1.5 Å (the cut goes through a plane of Ni₂, and leaves it partly filled, with Ni), which ranks 0.01 J/m² behind: contact potential −0.04 eV and work of separation 3.07 J/m², with a bare work function of 4.86 eV for NiSi and Si–Pd nearest across (its joined cell's furthest atom, of Ni, moved 2.04 Å; less sure, for a rearranged joined cell and a slab that may have changed form)", "in the same DFT with NiSi ending in Ni₂, NiSi at 1.1 Å, NiSi₂ at 1.4 Å, Si at 1.8 Å, which ranks 0.10 J/m² behind: contact potential −0.32 eV and work of separation 3.08 J/m², with a bare work function of 4.58 eV for NiSi and Si–Pd nearest across (its joined cell's furthest atom, of Pd, moved 1.84 Å; less sure, for a rearranged joined cell)", "another pair of endings ties with the first, in this ranking or in the potential's alone, so its values could have come first"], "bonding": "shortest distance across 2.30 Å (Si–Pd, the film's atom first); contacts within 1.17 times their covalent radii and 0.7 Å of both atoms' shortest: Si–Pd 25.7 per nm² at 2.30–2.75 Å, Ni–Pd 15.7 per nm² at 2.50–3.04 Å, Ni–Te 0.8 per nm² at 2.85 Å, Si–Te 0.8 per nm² at 2.89 Å", "structure": {"cell_A": [[7.819, 0.0, 0.0], [-2.411, 15.451, 0.0], [0.0, 0.0, 40.32]], "symbols": "Pd Te Pd Pd Te Pd Pd Te Pd Pd Pd Te Pd Pd Pd Pd Te Pd Pd Te Pd Pd Pd Pd Te Pd Pd Pd Te Pd Pd Te Pd Pd Te Pd Pd Pd Te Pd Pd Pd Pd Te Pd Pd Te Pd Pd Pd Pd Te Pd Pd Pd Te Pd Pd Te Pd Pd Te Pd Pd Pd Te Pd Pd Pd Pd Te Pd Pd Te Pd Pd Pd Pd Te Pd Pd Pd Te Pd Pd Te Pd Pd Te Pd Pd Pd Te Pd Pd Pd Pd Te Pd Pd Te Pd Pd Pd Pd Te Pd Pd Ni Ni Si Ni Si Si Ni Si Ni Ni Si Ni Si Si Ni Si Ni Ni Si Ni Si Si Ni Si Ni Ni Si Ni Si Si Ni Si Ni Ni Si Ni Si Si Ni Si Ni Ni Si Ni Si Si Ni Si Ni Ni Si Ni Si Si Ni Si Ni Ni Si Ni Si Si Ni Si Ni Ni Si Ni Si Si Ni Si Ni Ni Si Ni Si Si Ni Si Ni Ni Si Ni Si Si Ni Si Ni Ni Si Ni Si Si Ni Si Ni Ni Si Ni Si Si Ni Si Ni Ni Si Ni Si Si Ni Si Ni Ni Si Ni Si Si Ni Si", "substrate_atoms": 108, "positions_from_the_learned_potential_A": [[4.43, 2.35, 7.34], [6.76, 1.29, 6.82], [6.74, 3.83, 7.85], [6.42, 6.66, 7.86], [4.18, 4.97, 7.6], [1.92, 3.34, 7.9], [1.33, 6.0, 7.9], [2.57, 0.8, 8.38], [3.84, 7.53, 8.53], [5.29, 2.27, 9.91], [0.06, 1.54, 9.22], [0.44, 4.34, 9.88], [0.13, 6.96, 10.31], [5.68, 5.23, 10.16], [2.94, 5.2, 10.11], [2.35, 2.37, 10.6], [5.32, 7.76, 11.06], [3.86, 0.13, 11.13], [7.04, 3.24, 11.89], [4.27, 3.57, 11.88], [0.85, 0.99, 12.4], [6.72, 5.94, 12.79], [3.89, 5.96, 12.87], [1.72, 4.14, 12.88], [1.38, 6.84, 13.17], [3.32, 1.81, 13.59], [6.04, 0.82, 13.62], [5.53, 3.66, 14.2], [0.17, 2.64, 14.39], [0.23, 5.19, 15.2], [1.09, 0.27, 15.2], [5.41, 6.32, 15.29], [3.12, 4.64, 15.37], [2.77, 7.44, 15.37], [4.02, 2.28, 16.14], [6.48, 1.1, 16.37], [5.87, 4.26, 16.95], [0.71, 3.07, 16.94], [1.43, 5.73, 17.46], [2.46, 0.89, 17.76], [-1.01, 6.78, 17.98], [4.0, 6.53, 17.7], [2.78, 3.79, 18.65], [-0.02, 1.44, 18.8], [5.16, 2.07, 18.54], [-0.04, 4.45, 19.39], [5.05, 4.84, 19.46], [1.39, 2.95, 21.45], [-0.31, 7.05, 20.82], [4.74, 7.33, 20.62], [3.03, 5.24, 21.64], [1.73, 15.45, 19.84], [3.93, 2.55, 20.86], [6.65, 2.44, 21.11], [3.23, 10.08, 7.34], [5.55, 9.02, 6.82], [5.54, 11.56, 7.85], [5.21, 14.39, 7.86], [2.97, 12.7, 7.6], [0.71, 11.07, 7.9], [0.13, 13.72, 7.9], [1.36, 8.52, 8.38], [2.63, 15.25, 8.53], [4.08, 9.99, 9.91], [-1.15, 9.26, 9.22], [-0.77, 12.06, 9.88], [-1.08, 14.68, 10.31], [4.47, 12.95, 10.16], [1.74, 12.92, 10.11], [1.15, 10.1, 10.6], [6.53, 0.04, 11.06], [2.66, 7.85, 11.13], [5.84, 10.97, 11.89], [3.07, 11.3, 11.88], [-0.35, 8.72, 12.4], [5.51, 13.67, 12.79], [2.68, 13.68, 12.87], [0.52, 11.87, 12.88], [0.17, 14.56, 13.17], [2.11, 9.53, 13.59], [4.83, 8.55, 13.62], [4.32, 11.39, 14.2], [-1.03, 10.37, 14.39], [-0.97, 12.92, 15.2], [-0.12, 8.0, 15.2], [4.2, 14.04, 15.29], [1.91, 12.36, 15.37], [1.56, 15.17, 15.37], [2.83, 10.01, 16.15], [5.36, 8.92, 16.29], [4.72, 11.83, 16.97], [-0.28, 10.78, 16.91], [0.35, 13.32, 17.49], [1.22, 8.49, 17.62], [-2.05, 14.42, 17.84], [2.91, 14.22, 17.71], [2.07, 11.5, 18.44], [-1.27, 9.25, 18.79], [3.91, 9.28, 18.48], [-0.75, 12.74, 20.63], [4.5, 12.56, 19.51], [0.69, 10.37, 20.59], [1.52, 0.17, 20.6], [4.03, 15.23, 21.55], [2.26, 13.0, 21.26], [2.2, 8.07, 20.1], [3.41, 10.4, 20.84], [6.04, 9.68, 21.39], [-1.21, 10.17, 33.5], [5.0, 7.87, 33.12], [6.61, 6.36, 32.8], [2.77, 9.11, 32.47], [0.54, 9.37, 32.47], [-0.23, 11.94, 32.6], [5.36, 12.19, 32.23], [4.93, 9.87, 32.14], [-1.16, 8.26, 31.33], [4.94, 6.0, 31.17], [3.1, 9.54, 30.31], [-0.66, 12.37, 30.24], [0.47, 7.35, 30.02], [-0.15, 10.0, 30.06], [5.39, 10.14, 29.88], [5.0, 7.8, 29.73], [6.58, 6.19, 28.94], [1.5, 9.04, 28.67], [-0.34, 12.53, 27.96], [-0.72, 10.21, 27.78], [4.8, 10.34, 27.63], [-0.17, 7.86, 27.6], [5.35, 7.99, 27.44], [1.53, 10.83, 27.27], [3.12, 9.16, 26.55], [5.86, 12.02, 26.28], [-0.37, 10.37, 25.52], [-0.75, 8.02, 25.27], [4.8, 8.24, 25.17], [4.13, 10.85, 25.28], [1.84, 10.99, 25.0], [1.5, 8.68, 24.89], [-0.33, 12.23, 24.14], [5.81, 10.02, 23.96], [-0.4, 8.53, 22.98], [-0.78, 6.2, 23.21], [1.31, 11.32, 22.69], [4.18, 8.87, 22.69], [-1.57, 14.2, 22.75], [5.89, 11.85, 22.5], [3.2, 15.32, 33.5], [1.59, 13.02, 33.12], [3.2, 11.51, 32.8], [-0.64, 14.26, 32.47], [4.95, 14.52, 32.47], [6.59, 1.64, 32.6], [4.36, 1.89, 32.23], [1.52, 15.02, 32.14], [3.24, 13.41, 31.33], [1.53, 11.15, 31.17], [-0.31, 14.69, 30.31], [6.16, 2.07, 30.24], [4.88, 12.5, 30.02], [4.26, 15.15, 30.06], [1.98, 15.29, 29.88], [1.59, 12.95, 29.73], [3.17, 11.34, 28.94], [-1.91, 14.19, 28.67], [6.48, 2.23, 27.96], [3.69, 15.36, 27.78], [3.8, 0.04, 27.63], [4.24, 13.01, 27.6], [1.94, 13.14, 27.44], [0.55, 0.53, 27.26], [-0.29, 14.31, 26.52], [4.86, 1.72, 26.3], [6.43, 0.06, 25.52], [3.62, 13.19, 25.3], [1.36, 13.38, 25.17], [3.16, 0.56, 25.19], [0.87, 0.69, 24.96], [-1.93, 13.84, 24.91], [6.53, 1.87, 24.2], [2.4, 15.07, 23.86], [4.0, 13.45, 23.04], [3.62, 11.26, 23.17], [0.38, 1.09, 22.67], [0.64, 13.94, 22.71], [5.46, 3.99, 22.82], [4.97, 1.51, 22.63], [2.2, 5.02, 33.5], [0.6, 2.72, 33.12], [2.2, 1.21, 32.8], [6.18, 3.96, 32.47], [3.95, 4.22, 32.47], [3.18, 6.79, 32.6], [0.96, 7.04, 32.23], [0.53, 4.72, 32.14], [2.25, 3.11, 31.33], [0.53, 0.85, 31.17], [6.51, 4.39, 30.31], [2.75, 7.22, 30.24], [3.88, 2.2, 30.02], [3.26, 4.85, 30.06], [0.98, 4.99, 29.88], [0.59, 2.65, 29.73], [2.17, 1.04, 28.94], [4.91, 3.89, 28.67], [3.07, 7.38, 27.96], [2.69, 5.06, 27.78], [0.39, 5.19, 27.63], [3.24, 2.71, 27.6], [0.94, 2.84, 27.44], [4.95, 5.67, 27.26], [6.54, 3.99, 26.52], [1.47, 6.9, 26.29], [3.02, 5.28, 25.48], [2.65, 2.93, 25.31], [0.38, 3.1, 25.11], [-0.19, 5.65, 25.25], [5.29, 5.83, 25.0], [4.92, 3.51, 24.9], [3.14, 7.11, 24.03], [1.41, 4.79, 23.8], [3.11, 3.28, 23.08], [2.69, 0.86, 23.0], [4.86, 6.23, 22.72], [-0.24, 4.62, 21.77], [1.9, 9.08, 22.75], [1.37, 6.76, 22.56]], "relaxed_positions_A": [[4.43, 2.35, 7.34], [6.76, 1.29, 6.82], [6.74, 3.83, 7.85], [6.42, 6.66, 7.86], [4.18, 4.97, 7.6], [1.92, 3.34, 7.9], [1.33, 6.0, 7.9], [2.57, 0.8, 8.38], [3.84, 7.53, 8.53], [5.29, 2.27, 9.91], [0.06, 1.54, 9.22], [0.44, 4.34, 9.88], [0.13, 6.96, 10.31], [5.68, 5.23, 10.16], [2.94, 5.2, 10.11], [2.35, 2.37, 10.6], [5.32, 7.76, 11.06], [3.86, 0.13, 11.13], [7.04, 3.24, 11.89], [4.27, 3.57, 11.88], [0.85, 0.99, 12.4], [6.72, 5.94, 12.79], [3.89, 5.96, 12.87], [1.72, 4.14, 12.88], [1.38, 6.84, 13.17], [3.32, 1.81, 13.59], [6.04, 0.82, 13.62], [5.53, 3.66, 14.2], [0.17, 2.64, 14.39], [0.23, 5.19, 15.2], [1.09, 0.27, 15.2], [5.41, 6.32, 15.29], [3.12, 4.64, 15.37], [2.77, 7.44, 15.37], [4.02, 2.28, 16.17], [6.53, 1.18, 16.36], [5.94, 4.25, 16.94], [0.88, 3.04, 16.88], [1.48, 5.7, 17.45], [2.5, 0.84, 17.84], [-0.98, 6.76, 18.03], [4.04, 6.53, 17.68], [2.84, 3.75, 18.66], [0.02, 1.5, 18.77], [5.19, 2.07, 18.58], [0.04, 4.31, 19.41], [5.11, 4.83, 19.43], [1.41, 2.92, 21.57], [-0.32, 6.89, 20.8], [4.71, 7.3, 20.63], [3.01, 5.24, 21.69], [1.73, 15.46, 19.88], [3.93, 2.53, 20.9], [6.67, 2.38, 21.15], [3.23, 10.08, 7.34], [5.55, 9.02, 6.82], [5.54, 11.56, 7.85], [5.21, 14.39, 7.86], [2.97, 12.7, 7.6], [0.71, 11.07, 7.9], [0.13, 13.72, 7.9], [1.36, 8.52, 8.38], [2.63, 15.25, 8.53], [4.08, 9.99, 9.91], [-1.15, 9.26, 9.22], [-0.77, 12.06, 9.88], [-1.08, 14.68, 10.31], [4.47, 12.95, 10.16], [1.74, 12.92, 10.11], [1.15, 10.1, 10.6], [6.53, 0.04, 11.06], [2.66, 7.85, 11.13], [5.84, 10.97, 11.89], [3.07, 11.3, 11.88], [-0.35, 8.72, 12.4], [5.51, 13.67, 12.79], [2.68, 13.68, 12.87], [0.52, 11.87, 12.88], [0.17, 14.56, 13.17], [2.11, 9.53, 13.59], [4.83, 8.55, 13.62], [4.32, 11.39, 14.2], [-1.03, 10.37, 14.39], [-0.97, 12.92, 15.2], [-0.12, 8.0, 15.2], [4.2, 14.04, 15.29], [1.91, 12.36, 15.37], [1.56, 15.17, 15.37], [2.83, 10.02, 16.17], [5.37, 9.04, 16.28], [4.76, 11.84, 17.0], [-0.13, 10.8, 16.89], [0.4, 13.36, 17.45], [1.23, 8.46, 17.67], [-2.04, 14.4, 17.86], [2.94, 14.3, 17.7], [2.17, 11.55, 18.46], [-1.23, 9.28, 18.74], [3.92, 9.22, 18.51], [-0.78, 12.74, 20.66], [4.47, 12.67, 19.51], [0.75, 10.41, 20.58], [1.48, 0.17, 20.63], [3.98, 15.16, 21.55], [2.24, 12.96, 21.31], [2.18, 8.1, 20.14], [3.47, 10.39, 20.84], [6.09, 9.64, 21.37], [-1.21, 10.18, 33.55], [5.0, 7.89, 33.18], [6.6, 6.38, 32.85], [2.76, 9.12, 32.52], [0.53, 9.38, 32.52], [-0.23, 11.95, 32.65], [5.36, 12.2, 32.28], [4.93, 9.89, 32.19], [-1.17, 8.27, 31.38], [4.94, 6.01, 31.22], [3.1, 9.56, 30.37], [-0.66, 12.39, 30.29], [0.47, 7.37, 30.07], [-0.15, 10.01, 30.11], [5.38, 10.15, 29.93], [5.0, 7.82, 29.78], [6.57, 6.2, 28.99], [1.5, 9.05, 28.72], [-0.35, 12.54, 28.01], [-0.72, 10.23, 27.83], [4.79, 10.35, 27.68], [-0.17, 7.88, 27.65], [5.34, 8.0, 27.5], [1.53, 10.85, 27.3], [3.1, 9.17, 26.59], [5.87, 12.06, 26.36], [-0.4, 10.38, 25.56], [-0.77, 8.03, 25.3], [4.77, 8.27, 25.2], [4.16, 10.86, 25.31], [1.84, 10.98, 25.04], [1.49, 8.69, 24.93], [-0.35, 12.22, 24.18], [5.81, 10.0, 23.95], [-0.4, 8.52, 23.0], [-0.78, 6.2, 23.24], [1.27, 11.31, 22.72], [4.18, 8.86, 22.68], [-1.59, 14.19, 22.8], [5.88, 11.83, 22.5], [3.2, 15.33, 33.55], [1.59, 13.04, 33.18], [3.19, 11.53, 32.85], [-0.65, 14.27, 32.52], [4.94, 14.53, 32.52], [6.59, 1.65, 32.65], [4.36, 1.9, 32.28], [1.52, 15.04, 32.19], [3.24, 13.42, 31.38], [1.53, 11.16, 31.22], [-0.31, 14.71, 30.37], [6.16, 2.08, 30.29], [4.88, 12.52, 30.07], [4.26, 15.16, 30.11], [1.97, 15.3, 29.93], [1.59, 12.97, 29.78], [3.16, 11.35, 28.99], [-1.91, 14.2, 28.72], [6.47, 2.24, 28.01], [3.68, 15.38, 27.83], [3.79, 0.05, 27.68], [4.24, 13.03, 27.65], [1.93, 13.15, 27.5], [0.54, 0.55, 27.29], [-0.3, 14.32, 26.58], [4.86, 1.74, 26.35], [6.41, 0.07, 25.56], [3.6, 13.21, 25.36], [1.33, 13.39, 25.22], [3.15, 0.58, 25.22], [0.86, 0.72, 25.0], [-1.93, 13.85, 24.95], [6.52, 1.87, 24.24], [2.38, 15.05, 23.89], [4.01, 13.43, 23.1], [3.61, 11.23, 23.19], [0.34, 1.03, 22.69], [0.61, 13.93, 22.72], [5.44, 3.99, 22.85], [4.98, 1.49, 22.65], [2.2, 5.03, 33.55], [0.59, 2.74, 33.18], [2.19, 1.22, 32.85], [6.17, 3.97, 32.52], [3.94, 4.23, 32.52], [3.18, 6.8, 32.65], [0.95, 7.05, 32.28], [0.52, 4.74, 32.19], [2.24, 3.12, 31.38], [0.53, 0.86, 31.22], [6.51, 4.41, 30.37], [2.75, 7.24, 30.29], [3.88, 2.22, 30.07], [3.26, 4.86, 30.11], [0.97, 5.0, 29.93], [0.59, 2.67, 29.78], [2.16, 1.05, 28.99], [4.91, 3.9, 28.72], [3.06, 7.39, 28.01], [2.68, 5.08, 27.83], [0.38, 5.2, 27.68], [3.24, 2.73, 27.65], [0.94, 2.85, 27.5], [4.95, 5.69, 27.31], [6.54, 4.0, 26.57], [1.47, 6.92, 26.35], [3.02, 5.29, 25.53], [2.64, 2.96, 25.37], [0.37, 3.11, 25.16], [-0.2, 5.67, 25.29], [5.29, 5.86, 25.05], [4.93, 3.52, 24.94], [3.13, 7.11, 24.08], [1.41, 4.8, 23.85], [3.14, 3.28, 23.13], [2.69, 0.85, 23.01], [4.85, 6.24, 22.76], [-0.25, 4.57, 21.8], [1.89, 9.08, 22.8], [1.36, 6.76, 22.57]], "largest_force_eV_per_A": 0.033}, "notes_on_the_results": {"warnings": ["The joined cell has rearranged, moving an atom of Pd in Pd₂₀Te₇ by 1.8 Å and an atom of Si in NiSi by 1.5 Å, and another search could end elsewhere."]}, "run_times": ["structure search with the learned potential PET-MAD and D3 (228 atoms): 1,010 s on 16 vCPUs (AMD EPYC).", "r²SCAN+rVV10 relaxation of a slab in our DFT code, 7 runs (108 to 228 atoms): 150 to 1,988 s each on 16 vCPUs (AMD EPYC, Intel Xeon).", "r²SCAN+rVV10 single point of a slab in our DFT code, 7 runs (108 to 228 atoms): 74 to 1,229 s each on 16 vCPUs (Intel Xeon)."]}